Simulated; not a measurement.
{"formula": "La3Ni3Bi4", "space_group": "I-43d", "property": "plasma frequency and Fermi velocity", "method": {"name": "r²SCAN", "program": "The DFT code and BoltzTraP2 26.3.1", "known_error": "In our tests on 28 metals, its plasma frequencies missed the measured ones by 13% in the median and were mostly too high, most of all in the magnets Fe and FeSn, at 1.7 and 2.6 times the measured."}, "notes": ["BoltzTraP2 interpolated the bands from 120 irreducible k-points. The sums over the Fermi surface are at 300 K, without spin–orbit coupling. The plasma frequency is Drude's, unscreened. All electrons are taken to have one mean free path λ, which isn't calculated. Correlations that make electrons heavier are left out."], "values": {"plasma_frequency_eV": 1.37, "rms_fermi_velocity_1e5_m_per_s": 1.43, "resistivity_times_mean_free_path_1e-16_ohm_m2": 44.2}, "structure": {"cell": {"a": 9.957}, "sites": [["La", "12a", 0.375, 0, 0.25], ["Ni", "12b", 0.875, 0, 0.25], ["Bi", "16c", 0.0752, 0.0752, 0.0752]], "relaxed_in": "r²SCAN", "starting_structure": "a calculated one from the Materials Project"}, "ground_state": {"method": "r²SCAN", "program": "dft", "energy_above_hull_meV_per_atom": 83, "magnetic_order": "none"}, "notes_on_the_results": {"notes": ["On their own k-mesh, these sums have 0.87 states per eV and atom at the Fermi level."]}, "run_times": {"this_property": ["r²SCAN single point with band energies, 7 runs (20 atoms, 5×5×5 k-mesh): from 28 s (bands at 16 k-points) to 4.6 min (bands at 320 k-points) on 16 vCPUs, summing to 13 min.", "BoltzTraP2, band interpolation and Boltzmann transport, 4 runs (20 atoms, 10 bands): from 3 s (16 irreducible k-points) to 4 s (120 irreducible k-points) on 4 vCPUs (AMD EPYC), summing to 15 s.", "Together these used 3.4 vCPU-hours."]}}